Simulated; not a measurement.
{"material": "amorphous SiO₂/largely crystalline HfO₂ with an oxide layer of 50% Dy and 50% Ra", "family": "dipole layers between amorphous silica and largely crystalline hafnia", "design": {"dopant": "Dy", "codopant": "Ra", "share": 50}, "added_cations_1e14_per_cm2": {"Dy": 3.63, "Ra": 3.63}, "method": "Learned potentials made this structure. NEP89 quenched the two films, and PET-MAD relaxed them, and then, with every mass set to 25 u, melted the middle of the stack at 5000 K, held it at 3200 K for 4.5 ps, cooled it to 1400 K in 9 ps and then to 100 K, and relaxed it. r²SCAN in our DFT code at 500 eV (PAW, Γ point, dipole correction) then relaxed it for up to 12 steps, towards 0.12 eV/Å. Atoms tagged 0 stayed where the potentials put them, and those tagged 2 moved as one body. The undoped stacks' and crystalline oxides' values were calculated beforehand in our DFT code, with the same PAW files. A threshold shift is the vacuum step of a blank, which is the same stack with a layer of HfO₂, less this stack's. The learned potential is poor for open 4f shells, so it melted Y in place of Dy, and only the DFT relaxation tells the two apart. There Dy is trivalent, with its 4f electrons held in the core, so their levels are left out of the gap.", "check_against_measurements": "This method missed its check: for six elements, differences between mean shifts were 0.32 V off, where 0.25 was allowed and predicting no change gives 0.44. That supports a large change's direction, and not its size. The other quantities are unchecked. Measured with Dy alone, in other stacks: about −0.25 V from a 1 nm cap, of which an unknown share reached the interface (Van Elshocht et al., Journal of Vacuum Science and Technology B 27, 209, 2009). No measured shift was compared for Ra.", "limits": "There is no silicon channel, gate metal or fixed charge, and the layer was put at the interface by hand. The potentials have no explicit long-range electrostatics. PET-MAD's energies favour large dipoles more than r²SCAN's do, so it probably exaggerates differences between layers. The slab's free faces can set its gap. The melt's height is fixed by an assumed volume for each oxide, which the added thickness mostly repeats.", "note": "This is one small glass. Its step scatters from glass to glass by 0.6 to 1.2 V, depending on the layer, so only the mean of many is a prediction. A state's shares are as our DFT code divides it among the atoms, and another division would give other shares.", "caution": "Some of these results are doubtful; see the notes after them.", "zero_of_the_shifts": "The blank only adds HfO₂ to HfO₂, which should shift nothing, yet its vacuum step lies 0.26 ± 0.05 V from that of the stack with no layer, for an unknown cause. So the zero of these shifts is unsure by about that much, and those from the blank were mostly more negative than the measured ones.", "threshold_shift_of_all_cells_V": {"mean": -0.805, "standard_error": 0.084, "cells": 126, "mean_from_the_stack_with_no_layer": -0.534}, "r2SCAN": {"vacuum_step_hafnia_less_silica_eV": -0.466, "slab_gap_eV": 4.236, "highest_filled_state_shares": {"Si": 0.0, "O": 0.95, "Hf": 0.04, "Ra": 0.0, "Dy": 0.0}, "lowest_empty_state_shares": {"Si": 0.0, "O": 0.4, "Hf": 0.56, "Ra": 0.03, "Dy": 0.0}, "threshold_shift_V": -0.782, "largest_force_left_eV_per_angstrom": 0.529, "dopants": {"Dy": {"effective_coordination_number": 4.68, "oxygen_bond_angstrom": 2.227, "share_of_its_oxygens_on_Si": 0.59, "share_of_its_oxygens_on_Hf": 0.53}, "Ra": {"effective_coordination_number": 6.51, "oxygen_bond_angstrom": 2.814, "share_of_its_oxygens_on_Si": 0.12, "share_of_its_oxygens_on_Hf": 0.92}}, "Si_O_Si_bridges": 43, "oxygens_on_one_Si": 10, "O_O_bonds": 0}, "structure_from_the_learned_potentials": {"cell_angstrom": [10.5, 10.5, 30.0], "elements": "Si O O O O O O Si O Si O O Si O Si Si O O O O O O O Si O Si Si Si O Si O O Si O Si O O O Si Si O O O O O O Si Si O O O O O O Si Si O O O O O Si Si O O O O Si O Si O Si Hf O O Hf O O Hf Hf Hf O O Hf O O Hf O O O O O O Hf Hf O O Hf O O O O O O O O Hf O O Hf O O Hf Hf O O Hf O O O O O O Hf O Hf O O O Hf O O O Hf Hf Hf Hf O O O O O Hf Hf O O O Ra O Ra Dy O O O Ra Dy Dy O Dy O Ra O", "tags": "111010101010111010011001010101100011111010010110000111001101001101000001211112221112221121212212111211121112221221221211222121111212212121212222111111111111111111", "positions_angstrom": [[8.776, 3.755, 11.737], [3.973, 1.803, 12.096], [4.5, 6.224, 10.58], [4.388, 4.452, 6.365], [1.63, 8.585, 9.739], [7.135, 4.186, 6.298], [4.915, 3.761, 10.794], [8.097, 5.47, 6.674], [8.101, 4.226, 13.099], [2.338, 1.19, 6.11], [6.164, 1.514, 10.168], [5.652, 2.505, 7.743], [5.525, 7.235, 9.892], [7.065, 6.648, 10.115], [0.024, 8.772, 13.703], [0.326, 8.301, 8.735], [0.579, 8.455, 12.182], [5.387, 7.601, 8.343], [7.51, 8.94, 7.276], [7.729, 10.236, 11.275], [10.267, 4.333, 11.426], [2.685, 3.723, 8.078], [7.8, 0.941, 7.867], [1.252, 3.648, 11.398], [9.202, 10.196, 5.721], [7.442, 1.231, 11.605], [0.176, 9.542, 6.052], [4.049, 4.954, 11.494], [9.549, 5.746, 5.973], [4.645, 2.203, 10.696], [4.544, 9.957, 12.944], [5.148, 8.707, 6.081], [6.307, 1.23, 8.514], [0.181, 9.492, 7.667], [3.303, 0.491, 12.73], [0.31, 10.359, 14.153], [9.552, 8.208, 9.678], [3.165, 8.015, 11.925], [7.362, 5.187, 9.375], [5.132, 10.328, 6.338], [0.506, 7.795, 14.859], [1.743, 5.409, 6.138], [5.978, 4.854, 8.579], [2.455, 4.777, 11.222], [0.517, 6.892, 7.944], [3.646, 1.767, 9.531], [1.369, 0.628, 15.14], [0.481, 6.482, 6.37], [0.49, 7.967, 5.585], [2.345, 2.781, 5.652], [3.814, 0.568, 5.792], [5.522, 8.574, 10.822], [2.246, 10.389, 11.668], [1.543, 2.982, 12.815], [2.765, 4.144, 6.507], [6.256, 7.944, 7.012], [7.787, 4.188, 10.504], [1.757, 10.149, 16.363], [8.501, 5.274, 8.249], [6.469, 1.78, 12.707], [6.557, 0.323, 5.675], [7.849, 10.387, 6.606], [4.689, 8.512, 12.243], [1.273, 2.143, 15.747], [1.267, 0.123, 5.48], [1.271, 2.681, 10.046], [5.297, 0.058, 7.963], [2.272, 2.344, 8.823], [1.971, 1.234, 7.693], [5.749, 4.013, 7.189], [7.004, 6.656, 6.394], [1.888, 8.833, 11.309], [9.898, 2.161, 24.085], [0.015, 8.034, 17.589], [7.321, 3.915, 20.83], [2.956, 5.38, 19.677], [6.409, 2.866, 18.226], [3.501, 3.91, 24.511], [2.058, 7.409, 22.99], [4.649, 5.658, 24.077], [2.748, 2.103, 19.968], [3.052, 3.413, 18.248], [9.393, 9.67, 19.523], [9.897, 5.66, 24.093], [5.898, 5.659, 22.492], [5.94, 0.408, 24.459], [6.033, 2.35, 20.192], [2.069, 3.847, 20.806], [8.749, 7.412, 24.52], [9.567, 3.144, 17.974], [8.752, 0.417, 24.519], [4.516, 6.798, 20.048], [8.75, 3.909, 24.515], [4.647, 9.156, 24.083], [3.336, 8.95, 20.336], [0.648, 9.154, 22.508], [5.12, 9.12, 19.278], [6.205, 5.637, 20.421], [2.986, 6.088, 14.932], [0.692, 3.912, 24.458], [3.788, 5.897, 17.73], [5.0, 8.006, 16.196], [7.302, 7.362, 20.794], [3.176, 9.157, 22.696], [4.366, 3.125, 15.748], [2.368, 9.108, 18.692], [5.328, 7.401, 18.103], [8.428, 2.162, 22.696], [0.692, 0.411, 24.458], [7.314, 7.411, 22.986], [5.933, 5.193, 15.71], [3.5, 7.409, 24.51], [9.899, 9.16, 24.095], [0.526, 9.874, 18.032], [8.427, 9.163, 22.708], [3.172, 5.659, 22.694], [8.151, 1.826, 17.236], [0.655, 2.16, 22.502], [8.936, 8.578, 13.431], [7.186, 0.703, 20.795], [0.646, 5.664, 22.506], [3.179, 2.158, 22.701], [5.941, 3.916, 24.458], [4.833, 6.539, 14.779], [3.501, 0.407, 24.514], [5.001, 4.18, 17.366], [2.381, 0.278, 20.883], [4.713, 4.094, 20.132], [1.229, 5.339, 18.552], [7.315, 0.412, 22.991], [2.177, 7.277, 20.774], [8.426, 5.662, 22.705], [5.94, 7.405, 24.454], [7.342, 9.452, 19.593], [7.312, 3.912, 22.986], [0.991, 3.427, 17.475], [4.647, 2.159, 24.09], [5.553, 7.585, 13.224], [5.901, 2.165, 22.507], [4.491, 1.306, 19.573], [0.691, 7.411, 24.468], [5.901, 9.155, 22.501], [2.063, 3.908, 22.985], [2.064, 0.408, 22.987], [1.045, 4.675, 15.955], [2.764, 0.789, 14.223], [6.317, 5.619, 18.416], [8.318, 8.728, 15.98], [1.304, 1.529, 18.7], [4.413, 0.396, 16.821], [2.524, 3.833, 14.525], [9.611, 0.418, 16.973], [4.476, 4.892, 13.08], [7.142, 0.298, 18.104], [9.713, 1.774, 20.38], [8.36, 8.282, 11.35], [1.535, 6.714, 16.489], [8.775, 2.127, 11.482], [6.388, 3.405, 14.138], [7.232, 8.041, 18.154], [9.986, 6.792, 20.033], [7.316, 2.092, 15.562]]}, "structure_after_r2SCAN": {"cell_angstrom": [10.5, 10.5, 30.0], "elements": "Si O O O O O O Si O Si O O Si O Si Si O O O O O O O Si O Si Si Si O Si O O Si O Si O O O Si Si O O O O O O Si Si O O O O O O Si Si O O O O O Si Si O O O O Si O Si O Si Hf O O Hf O O Hf Hf Hf O O Hf O O Hf O O O O O O Hf Hf O O Hf O O O O O O O O Hf O O Hf O O Hf Hf O O Hf O O O O O O Hf O Hf O O O Hf O O O Hf Hf Hf Hf O O O O O Hf Hf O O O Ra O Ra Dy O O O Ra Dy Dy O Dy O Ra O", "tags": "111010101010111010011001010101100011111010010110000111001101001101000001211112221112221121212212111211121112221221221211222121111212212121212222111111111111111111", "positions_angstrom": [[8.544, 3.714, 11.801], [3.45, 1.909, 12.193], [4.245, 6.175, 10.378], [4.388, 4.452, 6.365], [1.628, 8.492, 9.714], [7.135, 4.186, 6.298], [4.736, 3.726, 10.722], [8.097, 5.47, 6.674], [7.799, 4.142, 13.138], [2.338, 1.19, 6.11], [6.161, 1.441, 10.102], [5.652, 2.505, 7.743], [5.393, 7.168, 9.889], [6.953, 6.597, 10.144], [-0.213, 8.341, 13.588], [0.326, 8.301, 8.735], [0.371, 8.206, 12.041], [5.387, 7.601, 8.343], [7.51, 8.94, 7.276], [7.434, 10.189, 11.602], [10.017, 4.286, 11.374], [2.685, 3.723, 8.078], [7.8, 0.941, 7.867], [0.996, 3.563, 11.305], [9.202, 10.196, 5.721], [7.135, 1.218, 11.547], [0.176, 9.542, 6.052], [3.838, 4.916, 11.344], [9.549, 5.746, 5.973], [4.576, 2.151, 10.972], [4.277, 10.064, 12.787], [5.148, 8.707, 6.081], [6.307, 1.23, 8.514], [0.181, 9.492, 7.667], [2.91, 0.482, 12.699], [-0.103, 9.953, 13.968], [9.498, 8.266, 9.606], [2.994, 7.953, 11.987], [7.342, 5.169, 9.376], [5.132, 10.328, 6.338], [0.433, 7.407, 14.672], [1.743, 5.409, 6.138], [5.978, 4.854, 8.579], [2.233, 4.67, 11.231], [0.517, 6.892, 7.944], [3.593, 1.747, 9.671], [0.831, 0.238, 15.029], [0.481, 6.482, 6.37], [0.49, 7.967, 5.585], [2.345, 2.781, 5.652], [3.814, 0.568, 5.792], [5.39, 8.43, 10.926], [1.922, 10.293, 11.628], [1.065, 2.751, 12.668], [2.765, 4.144, 6.507], [6.256, 7.944, 7.012], [7.639, 4.118, 10.495], [1.201, 9.79, 16.268], [8.501, 5.274, 8.249], [5.841, 1.954, 12.254], [6.557, 0.323, 5.675], [7.849, 10.387, 6.606], [4.495, 8.521, 12.325], [0.517, 1.731, 15.576], [1.267, 0.123, 5.48], [1.11, 2.685, 9.905], [5.297, 0.058, 7.963], [2.272, 2.344, 8.823], [1.971, 1.234, 7.693], [5.749, 4.013, 7.189], [7.004, 6.656, 6.394], [1.714, 8.713, 11.307], [9.119, 1.404, 23.878], [-0.673, 7.468, 17.252], [6.547, 3.184, 20.634], [2.186, 4.765, 19.646], [5.643, 2.108, 18.0], [2.721, 3.153, 24.304], [1.278, 6.652, 22.783], [3.869, 4.901, 23.87], [1.95, 1.376, 19.737], [2.315, 2.645, 17.963], [8.667, 9.145, 19.206], [9.117, 4.904, 23.886], [5.119, 4.902, 22.286], [5.161, -0.349, 24.252], [5.244, 1.657, 19.978], [1.346, 3.1, 20.624], [7.969, 6.655, 24.313], [8.787, 2.534, 17.666], [7.972, -0.34, 24.312], [3.819, 6.172, 19.91], [7.97, 3.152, 24.308], [3.867, 8.399, 23.876], [2.609, 8.262, 20.113], [-0.132, 8.397, 22.301], [4.405, 8.483, 19.051], [5.498, 4.955, 20.23], [2.414, 5.442, 14.773], [-0.088, 3.155, 24.251], [2.983, 5.244, 17.678], [3.957, 7.513, 16.183], [6.601, 6.589, 20.609], [2.396, 8.4, 22.489], [3.888, 2.769, 15.519], [1.591, 8.331, 18.493], [4.587, 6.753, 17.933], [7.648, 1.405, 22.489], [-0.088, -0.346, 24.251], [6.534, 6.654, 22.779], [5.332, 4.989, 15.58], [2.72, 6.652, 24.303], [9.119, 8.403, 23.888], [-0.221, 9.325, 17.758], [7.647, 8.406, 22.502], [2.393, 4.902, 22.487], [7.5, 1.194, 16.866], [-0.125, 1.403, 22.295], [8.733, 7.991, 13.284], [6.402, 0.009, 20.503], [-0.133, 4.906, 22.299], [2.399, 1.401, 22.494], [5.161, 3.158, 24.251], [4.166, 6.207, 14.6], [2.721, -0.35, 24.307], [4.22, 3.54, 17.313], [1.634, -0.461, 20.669], [3.95, 3.414, 19.875], [0.473, 4.669, 18.549], [6.535, -0.345, 22.784], [1.457, 6.562, 20.607], [7.646, 4.905, 22.498], [5.16, 6.648, 24.247], [6.636, 8.892, 19.178], [6.532, 3.155, 22.779], [0.235, 2.934, 17.348], [3.867, 1.402, 23.883], [5.181, 7.678, 13.495], [5.121, 1.408, 22.3], [3.709, 0.601, 19.375], [-0.089, 6.654, 24.261], [5.122, 8.398, 22.294], [1.283, 3.152, 22.778], [1.284, -0.349, 22.78], [0.402, 4.255, 15.918], [2.275, 0.562, 14.195], [5.545, 4.909, 18.238], [7.659, 7.843, 15.656], [0.431, 0.896, 18.555], [3.852, -0.185, 16.676], [1.884, 3.312, 14.538], [8.916, -0.224, 16.584], [4.375, 4.989, 12.874], [6.443, -0.408, 17.637], [8.852, 1.355, 20.159], [8.22, 8.277, 11.235], [1.084, 6.265, 16.427], [8.486, 2.07, 11.639], [5.958, 3.363, 14.109], [6.502, 7.336, 17.915], [9.289, 6.423, 19.876], [6.784, 1.718, 15.197]]}, "notes_on_the_results": {"known_limit": "Where our DFT code holds a lanthanide's 4f shell in the core, it uses pslibrary's PAW files with an added f projector. That projector was set by agreement with VASP, so a repeat in VASP isn't wholly independent. "}, "run_times": ["melt and quench of 2 cells with the learned potential PET-MAD, 64 runs (162 atoms): 3,016 to 5,166 s each on 4 vCPUs (AMD EPYC, Intel Xeon).", "r²SCAN relaxation in our DFT code, 126 runs (162 atoms): 286 to 3,027 s each on 16 vCPUs (AMD EPYC, Intel Xeon).", "HSE06 single point in our DFT code, 4 runs (162 atoms): 567 to 840 s each on 16 vCPUs (AMD EPYC)."]}